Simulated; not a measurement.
{"formula": "CsUCl6", "space_group": "R-3m", "property": "magnetic ground state among collinear orders", "method": {"name": "r²SCAN+U (U = 1 eV on uranium)", "program": "dft", "known_error": "On oxides and halides of Ce and uranium we have tested it on only two measured magnets, which are too few to give its error."}, "notes": ["The moments are spins alone, and a site's is that within a sphere whose radius is about 0.4 of its atom's shortest bond.", "The values with spin–orbit coupling rest on a further run, with no atom moved and the spins started along c. All the others leave it out. A small change in an actinide's spin doesn't show that the coupling matters little.", "The moments on uranium are the spins alone, without the orbital moment, which opposes the spin and is usually as large or larger. The real moments on uranium, and their order, may be quite different, or they may vanish.", "In our tests on UO₂, CeO₂ and CeF₃, the gap in r²SCAN+U was about 1 to 3 eV too narrow (against the measured gaps in Chen and Kaltsoyannis, J. Phys. Chem. C 126, 11426, 2022; Lukens et al., Chemical Science, 2023; and Itoh et al., Journal of Luminescence, 2009).", "With spin–orbit coupling a gap in r²SCAN+U is usually too narrow, so it needn't be nearer the real one than the gap without."], "caution": "Some of these results are doubtful; see the notes after them.", "structure": {"cell": {"a": 7.138, "c": 19.607}, "sites": [["Cs", "3a", 0, 0, 0], ["U", "3b", 0, 0, 0.5], ["Cl", "18h", 0.1664, 0.8336, 0.4248]], "relaxed_in": "r²SCAN+U (U = 1 eV on uranium)", "starting_structure": "a calculated one from the Open Quantum Materials Database"}, "values": {"magnetic_order": "antiferromagnetic", "kind_of_order_is_decided_in_this_method": true, "net_moment_μB_per_formula_unit": 0.0, "site_moments_μB": {"U": [1.11, -1.11], "Cl": [0.04, -0.04]}, "with_spin_orbit": {"sizes_of_spin_moments_μB": {"U": 1.02}}, "without_it_on_the_same_k_points": {"sizes_of_spin_moments_μB": {"U": 1.11}}, "list_of_orders": [{"order": "the ground state's order (spins opposed in 2/3 of the U–U pairs at 7.14 Å and 1/3 at 7.73 Å)", "energy_meV_per_magnetic_atom": -0.5}, {"order": "spins opposed in 2/3 of the U–U pairs at 7.14 Å and 2/3 at 7.73 Å", "energy_meV_per_magnetic_atom": -0.5}, {"order": "spins opposed in none of the U–U pairs at 7.14 Å and all at 7.73 Å", "energy_meV_per_magnetic_atom": 0.0}, {"order": "parallel spins", "energy_meV_per_magnetic_atom": 0}]}, "ground_state": {"method": "r²SCAN+U", "program": "dft", "energy_above_hull_meV_per_atom": 22}, "notes_on_the_results": {"notes": ["By their coarse meshes of k-points, the list's energies can be several meV off.", "The crystal lies 22 meV per atom above another structure of this formula, one from Alexandria in space group R-3m too but with its atoms arranged differently.", "Spins are opposed in 2/3 of the U–U pairs at 7.14 Å and in 1/3 at 7.73 Å. The spins form alternating (101) layers, 5.9 Å apart. With its spins parallel, the net moment is 1.00 μB per formula unit, which counts the spin outside the spheres too. The spins lie 7.1 Å or more apart and hardly couple, so they would be paramagnetic at all but the lowest temperatures.", "This is the lowest state found from five collinear starts. The list's distances and energies, per U, are from rougher runs with fewer k-points, on the structure relaxed from parallel spins. With the full k-points, and relaxed only where that promised a gain, this state lies 0.5 meV per U below parallel spins. Relaxing this order promised next to no gain, so its structure is the one to which the parallel start relaxed. The list leaves out the state without moments, which lies at +922.", "The electrons with a U may settle in several states, and this is the lowest that a search found in this cell."]}}